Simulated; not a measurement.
{"formula": "Cs3NaAg2As2", "space_group": "Pm", "property": "spin–orbit splittings at the band edges", "method": {"name": "r²SCAN with spin–orbit coupling", "program": "dft", "known_error": "In our tests on 11 semiconductors with no atom heavier than tellurium, r²SCAN's split-off energies were typically 5% under the measured ones (in Carrier and Wei, arXiv:cond-mat/0403409), while its gaps are usually too narrow, and its spin splittings have had only one test against measurement (Sakano et al., arXiv:1205.3005)."}, "notes": ["The bands, and so the gap, were made self-consistent with spin–orbit coupling, with no atom moved.", "Coordinates of k are in the reciprocal axes of the conventional cell.", "The remaining notes are on the crystal's structure and ground state.", "The gap in r²SCAN+rVV10 is typically 20 to 30% too narrow, by our tests."], "values": {"r²SCAN_gap_without_the_coupling_eV": 1.17, "r²SCAN_gap_with_the_coupling_eV": 1.14, "valence_top_at": "near k = (0, 0.15, 0)", "conduction_bottom_at": "Γ", "valence_spin_splitting_meV": 46, "conduction_spin_splitting_meV": 0, "conduction_spin_splitting_coefficient_α_eV_Å": 0.15}, "structure": {"cell": {"a": 6.797, "b": 6.007, "c": 6.752, "beta": 102.89}, "sites": [["Cs", "1a", 0, 0, 0], ["Cs", "1a", 0.3332, 0, 0.642], ["Cs", "1b", 0.628, 0.5, 0.9103], ["Na", "1b", 0.352, 0.5, 0.3173], ["Ag", "2c", 0.7926, 0.2443, 0.434], ["As", "1a", 0.5326, 0, 0.2014], ["As", "1b", 0.0629, 0.5, 0.6246]], "relaxed_in": "r²SCAN+rVV10", "starting_structure": "a calculated one from the Open Quantum Materials Database"}, "ground_state": {"method": "r²SCAN+rVV10", "program": "dft", "energy_above_hull_meV_per_atom": 51, "magnetic_order": "none"}, "notes_on_the_results": {"notes": ["Without the coupling, neither edge is a threefold level that lies clear of the other bands, so no split-off energy is given.", "Spins at the valence edge: the band's two branches lie 46 meV apart. The edge lies 0.153 Å⁻¹ from Γ, where time reversal makes them meet, and 87 meV higher than the band there. That is more than the splitting, so the edge has been moved by something else, and no linear coefficient describes it. Close to Γ the band's branches part by 2αk, with α of 0.57 eV Å along [0 1 0], 0.11 roughly along [3 0 2], and next to nothing at right angles to both, which doesn't count as the edge's.", "Spins at the conduction edge: the band's two branches lie within 1 meV of each other. Near Γ they part by 2αk, with a linear coefficient α of 0.15 eV Å along [0 1 0], 0.07 roughly along [2 0 1], and next to nothing at right angles to both. The spins mix Rashba's pattern with Dresselhaus's. Their component along any one axis makes up at most 84% of their squared length, with each direction of k weighted by its splitting squared. Rashba's pattern makes up 70% of the spins' squared length, with the same weights."]}, "run_times": {"this_property": ["r²SCAN single point, 2 runs (8 atoms): 14 s (36 k-points) and 30 s (150 k-points) on 4 vCPUs (Intel Xeon).", "r²SCAN single point with band energies, 2 runs (8 atoms, 36 k-points): 9 s (bands at 14 k-points) and 17 s (bands at 99 k-points) on 4 vCPUs (AMD EPYC).", "r²SCAN+SOC single point with band energies (8 atoms, 36 k-points, with a search for the band edges over many further k-points): 39 s on 16 vCPUs (Intel Xeon).", "Together these used 15 vCPU-minutes."]}}